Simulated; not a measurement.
{"formula": "ZrTeS", "space_group": "R3m", "property": "one free layer's structure and bands, and the energy to peel it off the crystal", "method": {"name": "r²SCAN+rVV10, with HSE06 for the gap that is marked so", "program": "dft", "known_error": "In our tests its exfoliation energies lay within the wide scatter of measurements for three crystals and 35% under the one measurement for a fourth, the gaps of 11 monolayers were on average a fifth narrower than tunnelling spectra give on a substrate (which itself narrows them), and the ionisation energies of three dichalcogenides were within 0.15 eV of the usual values on a substrate, so that with the narrow gaps their affinities came out 0.4 to 0.6 eV too large, while wide-gap BN's ionisation energy was 1.5 eV too small. Those tests were all without HSE06."}, "notes": ["The layer is polar, so its ionisation energies and affinities are for its lower face and then its upper one, by the heights in its structure.", "The layer's other figures leave out spin–orbit coupling.", "The shortest contact between the crystal's layers is Te–S.", "The layer was relaxed with about 14 Å of vacuum between its images, keeping its symmetry, and wasn't tested for distortions or unstable vibrations. Its cell is converged to about 0.3% by its stress, with any steps made between relaxations in fixed cells.", "The space group and the ground state are the bulk crystal's, as are the sizes of the errors in the later notes, though their warnings about the method hold for the layer too."], "caution": "Some of these results are doubtful; see the notes after them.", "values": {"exfoliation_energy_meV_per_Å2": 16.7, "exfoliation_energy_meV_per_atom": 71, "exfoliation_energy_from_a_better_stacking_meV_per_Å2": 18.3, "layer_band_gap_eV": 0.18, "layer_gap_is_direct": false, "layer_least_direct_gap_eV": 0.56, "layer_valence_top_at": "Γ", "layer_conduction_bottom_at": "M", "layer_band_gap_hse06_eV": 0.45, "layer_band_gap_with_spin_orbit_eV": 0.0, "layer_ionisation_energy_eV": [4.98, 4.93], "layer_electron_affinity_eV": [4.8, 4.75], "layer_step_in_vacuum_level_eV": 0.05, "layer_magnetic_order": "none", "layer_thickness_between_outermost_nuclei_Å": 3.18, "layer_strain_when_freed_percent": 0.0, "layer_spacing_in_the_crystal_Å": 6.47, "shortest_contact_between_layers_Å": 3.97}, "structure": {"free_layer": {"layer_group_in_its_standard_setting": "p3m1", "cell": {"a": 3.839, "b": 3.839, "gamma": 120.0}, "columns": ["element", "x", "y", "height_Å"], "atoms": [["Zr", 0.0, 0.0, 0.309], ["Te", 0.3333, 0.6667, -1.588], ["S", 0.6667, 0.3333, 1.588]], "relaxed_in": "r²SCAN+rVV10"}, "bulk_crystal": {"cell": {"a": 3.839, "c": 19.401}, "sites": [["Zr", "3a", 0, 0, 0], ["Te", "3a", 0, 0, 0.2355], ["S", "3a", 0, 0, 0.7324]], "relaxed_in": "r²SCAN+rVV10", "starting_structure": "a calculated one from the Alexandria database"}}, "ground_state": {"method": "r²SCAN+rVV10", "program": "dft", "energy_above_hull_meV_per_atom": 15, "magnetic_order": "none"}, "notes_on_the_results": {"notes": ["By an estimate from runs of rigid layers, the crystal would gain 1.7 meV/Å² by sliding its layers to another stacking.", "Where the edges lie is less sure than the gap, since other valleys may come close.", "In HSE06, by the DFT code, at the same positions and without spin–orbit coupling or a dipole correction, the layer's gap is 0.45 eV, indirect by 0.44 eV. The crystal's gap in HSE06 is 0.20 eV.", "In the DFT code's r²SCAN+rVV10, with no dipole correction, the layer's gap is none, or under 0.05 eV, with spin–orbit coupling and 0.18 eV without. The coupling may have inverted the bands, which wasn't tested.", "The remaining notes are on the crystal's structure and ground state.", "Another structure of this formula, one built by analogy with a form of TiTeS, in space group P3m1, lies 7 meV per atom below the crystal.", "The ground state's bands, in r²SCAN+rVV10, touch or overlap only slightly, and that functional can close a real gap.", "Spin–orbit coupling takes the ground state's density of states at the Fermi level from 0.06 to 0.12 per eV per atom."]}, "run_times": {"this_property": ["r²SCAN+rVV10 single point, 9 runs (3 atoms): from 5 s (64 k-points, cell with vacuum) to 34 s (2,475 k-points) on 4 vCPUs (AMD EPYC), summing to 2.5 min.", "r²SCAN+rVV10 single point (3 atoms, 2,475 k-points): 18 s on 16 vCPUs (AMD EPYC).", "r²SCAN+rVV10 relaxation in a fixed cell, 2 runs (3 atoms, 225 k-points, cell with vacuum): 14 s (4 steps) and 15 s (6 steps) on 4 vCPUs (AMD EPYC).", "r²SCAN+rVV10 single point with band energies, 4 runs (3 atoms, 64 k-points, cell with vacuum): from 10 s (bands at 95 k-points) to 14 s (bands at 30 k-points) on 4 vCPUs (AMD EPYC), summing to 47 s.", "HSE06 single point with band energies, 4 runs (3 atoms): from 15 s (196 k-points, bands at 3 k-points) to 20 s (98 k-points, bands at 4 k-points, cell with vacuum) on 16 vCPUs, summing to 72 s.", "r²SCAN+rVV10+SOC single point with band energies (3 atoms, 98 k-points, bands at 10 k-points, cell with vacuum): 13 s on 4 vCPUs (AMD EPYC).", "Together these used 40 vCPU-minutes."]}}